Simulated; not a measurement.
{"formula": "TlPdTc2O8", "space_group": "P-1", "property": "altermagnetism and spin splitting", "method": {"name": "r²SCAN", "program": "dft", "known_error": "Its classing of a given order agreed with a second analysis for all 137 antiferromagnets in our tests, so it is as sure as the calculated order and structure."}, "notes": ["These values belong to the calculated collinear order, which may well not be the real one, and another order would have others.", "The values leave out spin–orbit coupling.", "The remaining notes are on the crystal's structure and ground state.", "r²SCAN can choose the wrong magnetic order, or give one to a crystal that really has none."], "caution": "The crystal's structure or ground state is in some doubt; see the notes after the results.", "values": {"is_altermagnet": false, "largest_spin_moment_within_a_sphere_μB": 0.41}, "structure": {"cell": {"a": 4.922, "b": 5.016, "c": 8.694, "alpha": 87.54, "beta": 79.23, "gamma": 73.06}, "sites": [["Tl", "1a", 0, 0, 0], ["Pd", "1b", 0, 0, 0.5], ["Tc", "2i", 0.3786, 0.4301, 0.2716], ["O", "2i", 0.1517, 0.7739, 0.2898], ["O", "2i", 0.2714, 0.575, 0.7333], ["O", "2i", 0.2864, 0.2259, 0.4275], ["O", "2i", 0.3682, 0.2856, 0.0978]], "relaxed_in": "r²SCAN", "starting_structure": "a calculated one from the Alexandria database"}, "ground_state": {"method": "r²SCAN", "program": "dft", "energy_above_hull_meV_per_atom": 42, "magnetic_order": "antiferromagnetic"}, "notes_on_the_results": {"notes": ["In the calculated order, spins are parallel out to 4.92 Å, and opposed in all of the Pd–Pd pairs at 5.02 Å and in all at 5.92 Å. The real crystal's pattern can be another.", "It isn't an altermagnet, since a translation takes one spin's atoms to the other's, which makes the two spins' bands the same at every k-point. None of the orders that were searched is one.", "The remaining notes are on the crystal's structure and ground state.", "The crystal's relaxation began in space group C2/m with 12 atoms in the primitive cell, and didn't keep that symmetry.", "Against the structure on which the magnetic orders were first compared, the lowest one's relaxation strains the crystal by up to 6.7% and shifts atoms by up to 0.65 Å.", "Without a U, the gap in r²SCAN of a compound with moments on an open d shell can be several times too narrow."]}}